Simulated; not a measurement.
{"formula": "Ba3ThSe5S2", "space_group": "Imm2", "property": "point defect", "of": {"defect": "As on S's site"}, "method": {"name": "HSE06 supercell at one k-point, with the atoms held where r²SCAN+rVV10 left them after a search in PBEsol, and corrected for its size", "program": "VASP 6.6.1, with our DFT code for the band gap and the permittivities, and pydefect 0.10.1 for the correction"}, "notes": ["Charges from +1 to −1 were calculated, in a supercell of 55 atoms whose images lie 11.7 Å apart. There, at one mean-value k-point, away from Γ, VASP relaxed twelve defect structures with PBEsol, and then, with r²SCAN+rVV10, the best at each charge that the defect held. A relaxation stops, often at its first step in the second functional, once it is predicted to gain under 4 meV more in the first or 8 meV in the second, and that gain is counted. One that runs out of steps may have up to 50 meV left. The size correction (after Kumagai and Oba) uses a static permittivity of 10.3 to 13.3 by axis.", "The remaining notes are on the crystal's structure and ground state.", "The gap in r²SCAN+rVV10 is typically 20 to 30% too narrow, by our tests."], "caution": "Some of these results are doubtful; see the notes after them.", "values": {"host_band_gap_eV": 2.48, "stable_charges": [1, 0, -1], "transition_levels": [{"charges": "+1/0", "above_valence_band_eV": 1.05, "below_conduction_band_eV": 1.43}, {"charges": "0/-1", "above_valence_band_eV": 1.22, "below_conduction_band_eV": 1.26}]}, "structure": {"cell": {"a": 5.818, "b": 12.45, "c": 9.342}, "sites": [["Ba", "2a", 0, 0, 0], ["Ba", "4d", 0, 0.2625, 0.2986], ["Th", "2b", 0, 0.5, 0.92], ["Se", "2a", 0, 0, 0.3603], ["Se", "4d", 0, 0.2652, 0.9537], ["Se", "4d", 0, 0.4046, 0.6177], ["S", "4c", 0.3196, 0, 0.7088]], "relaxed_in": "r²SCAN+rVV10", "starting_structure": "a calculated one, made by putting other elements into a structure from the Materials Project or the Crystallography Open Database and relaxing it with the learned potential PET-OMat"}, "ground_state": {"method": "r²SCAN+rVV10", "program": "our DFT code", "energy_above_hull_meV_per_atom": 33, "magnetic_order": "none"}, "notes_on_the_results": {"notes": ["VASP then ran HSE06 on three of the defect's structures and on the perfect cell, with the atoms held. Those are the states that were stable in r²SCAN or might become so, and the hybrid hasn't tested any other charge. The valence-band top is the perfect cell's highest level, moved by r²SCAN's step from its k-point to the true top, and the gap of 2.5 eV is HSE06's by our DFT code. These values leave out spin–orbit coupling, which narrows the ground state's gap by 0.05 eV.", "As the Fermi level rises through the gap, the defect's charge goes from +1 to 0, then −1. (+1/0) lies 1.05 eV above the valence-band top and 1.43 eV below the conduction-band bottom. (0/−1) lies 1.22 eV above the valence-band top and 1.26 eV below the conduction-band bottom.", "Counting from the valence-band top, the study from r²SCAN+rVV10's energies, in the same gap, has (+1/0) at 1.04 eV; (0/−1) at 1.16 eV.", "At a charge of −1, it has 1 S at 2.31 Å, where S had 1 S at 2.10 Å. At a charge of 0, with one unpaired electron and 65% of the atoms' spin on one As, it has 1 S at 2.24 Å, where S had 1 S at 2.10 Å, and lies 0.3 Å off the site. At a charge of +1, it has 2 S at 2.23 to 2.30 Å and 1 Se at 2.49 Å, where S had 1 S at 2.10 Å, and lies 2.1 Å off the site, and one S atom has moved 1.8 Å towards the defect's site.", "At a charge of +1 it has moved so far that it is really an interstitial beside a vacancy. Only the nearest neighbours are listed, so longer bonds may be left out.", "The charge 0 is stable by only 0.08 eV, which is within this method's error, so it may not be stable at all. HSE06 often makes so wide a gap too narrow, by a few tenths of an eV or, in the widest, by over 2 eV, so levels may lie further from one edge or both than is given, and one just inside the true gap may be missed."], "on_the_method": {"known_error": "Only two deep acceptors' levels were checked, which were 0.06 and 0.13 eV deeper than measured."}}, "run_times": {"this_property": ["Our DFT code, r²SCAN single point, 2 runs (11 atoms): 14 s (32 k-points) and 29 s (135 k-points) on 4 vCPUs (Intel Xeon).", "Our DFT code, r²SCAN single point with band energies, 4 runs (11 atoms): from 14 s (32 k-points, bands at 17 k-points) to 38 s (32 k-points, bands at 57 k-points) on 4 vCPUs, summing to 93 s.", "Our DFT code, HSE06 single point with band energies (11 atoms, 32 k-points, bands at 2 k-points): 1.9 min on 16 vCPUs (Intel Xeon).", "Our DFT code, r²SCAN DFPT Γ-point phonons, permittivity and Born charges with their ground state (11 atoms, 45 k-points, further k-points of its own for the field's response): 35 s on 16 vCPUs (AMD EPYC).", "pydefect, finite-size charge corrections, 13 runs: 1 to 3 s each on 4 vCPUs, summing to 24 s.", "Its runs, timed or not, include those on the perfect crystal, and the semilocal search for the defect's structures."]}}